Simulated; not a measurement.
{"property": "hyperfine couplings of a paramagnetic defect, as ESR and ENDOR would see them", "host": "α-quartz SiO₂", "formula": "SiO2", "defect": "Ga on a site of Si next to an interstitial Li", "symbol": "Ga_Si–Li_i", "charge": 1, "spin_S": "1/2", "method": "Every coupling is calculated by DFT, and not measured, in the plane-wave PAW program VASP 6.6.1 (a patched build), with the tensors as in Szász, Hornos, Marsman and Gali (Phys. Rev. B 88, 075202). Each is under its method's name: the screened hybrid HSE06; DD-PBE0, an unscreened hybrid with a share of 1/ε∞ = 0.417 of exact exchange (with ε∞ from r²SCAN in our DFT code); the meta-GGA r²SCAN; or the GGA PBEsol. With less exact exchange a trapped carrier tends to spread further. The cell has 144 sites, on r²SCAN's lattice from our DFT code, with the Γ point alone, a cutoff of 435 eV and the PAW files Ga_d_GW, Li_sv_GW, O and Si_GW. The starting structure and the spin came from an earlier search over sites, shapes and spins, in r²SCAN and HSE06 in our DFT code. HSE06 relaxed it at that spin, aiming at forces under 0.05 eV/Å. Each method was then made self-consistent at that one structure and spin, from HSE06's orbitals. The contact term includes VASP's perturbative term for the core's polarisation at O, which VASP finds with a GGA's potential in every method. It leaves out the frozen core's polarisation at Ga and Si. The calculation is scalar-relativistic, with no spin–orbit coupling, and so has no g shift and no orbital term. It has no vibrations either. Nuclear spins, moments and abundances are from EasySpin's table, after Stone (IAEA INDC(NDS)-0658 and 0650).", "lab_check": "For nuclei other than transition-metal guests' own, the method passed its check against 73 measured couplings of 45 centres: HSE06's median error in a coupling's size was 7%, with 65 within 30%. DD-PBE0's was 7%, r²SCAN's 10% and PBEsol's 19%. HSE06's median error in 16 measured quadrupole couplings' sizes was 8%, and 58 of 71 centres had the point group of their source's model. Signs weren't checked, and many of the measured values were read from abstracts or from others' tables. Another 8 measured centres have no finished calculation.", "known_error": "In tests in HSE06 on a few centres, the largest coupling of the atom with the most spin changed by up to 7% in a cell twice as large (5 centres, in SiC, AlN, Si₃N₄ and HfO₂), by up to 3% with a higher cutoff and finer grids (9 centres), and by under 1% when relaxed further (10). In the first two of those tests, weaker couplings changed by up to 11% and 6%. All of those were at the Γ point. For five more centres in smaller cells of InGaZnO₄, In₂O₃ and ZnO, three of them at a mean-value point, the higher cutoff and finer grids changed none by over 4%. In narrower gaps the spin reaches further, and the errors are larger: for Se⁺ in Si, in PBEsol, 512 sites on a mesh changed the nearest Si's coupling by about 20%, and a weaker one by over a factor of two. Each PAW file was tested on a few small radicals or free ions, against all-electron X2C in PySCF in the same functional, with the coupling's operator by our own code. Each isotope below has VASP's error in a for the worst test with s-like spin, and for the worst with pure p or d spin, whose a comes from polarisation alone, where there was such a test. Those errors are percentages of the all-electron HSE06 value, and a positive one lies on the side away from zero. With p or d spin, much of r²SCAN's and PBEsol's difference from HSE06 in a is this error in the core's treatment, so b and the atoms' spins compare the functionals more fairly. The field gradients weren't tested in that way. Quadrupole couplings of B, Zn, Ga, Ge and In may be somewhat off. Searching 61 defects again, with three times the random moves, found a lower state at 7 of their 183 stable charges (4%).", "definitions": "Couplings are for H = S·A·I, with the state's whole spin S, and include the sign of the isotope's magnetic moment. The isotropic part a is the contact term. The axial part b is half of the dipolar principal value of largest size, so an axial tensor has a + 2b along its axis and a − b across it. At g = 2, 28.0 MHz splits a line by 1 mT. Vzz is the electric field gradient's principal value of largest size, and η is |Vxx − Vyy|/|Vzz|. In the methods other than HSE06, b and Vzz are from the principal values whose axes lie nearest to HSE06's. An atom's spin is the net spin, in electrons, of all the space that is nearer to it than to any other atom, so a vacancy's is shared among its neighbours. The parts by angular momentum are those within its PAW sphere, which misses much of a diffuse orbital and can take in some of a neighbour's. Places are in Å from the defect's middle. They and the axes are in the Cartesian frame of the primitive cell below. A small v is a vacancy.", "notes": ["DD-PBE0 gathers the spin more tightly, and has a force of 0.8 eV/Å at this structure. In a host that screens so weakly HSE06 can still spread a hole too far.", "The quadrupole coupling of Li may be somewhat too large. "], "structure_in_HSE06": {"in_words": "One Li lies between the sites, with 4 O at 1.93 to 2.00 Å, 1 Si at 2.59 Å and 1 Ga at 2.63 Å. One Ga lies on a 4-fold site of Si, with 4 O at 1.74 to 1.93 Å and 1 Li at 2.63 Å. Those two atoms are 2.63 Å apart.", "atoms_as_element_x_y_z_spin": ["Li -0.59 -1.17 0.05 0.00", "Ga 0.59 1.17 -0.05 -0.01", "O 0.15 2.73 -0.70 0.00", "O 0.67 -0.28 -1.12 0.02", "O -0.45 0.37 1.20 0.00", "O 2.32 1.44 0.75 0.84", "O -0.45 -3.04 0.65 0.00", "O -2.30 -1.94 -0.64 0.00"]}, "spin_on_all_atoms_by_element": {"HSE06": {"Ga": -0.01, "Li": 0.0, "O": 1.02, "Si": -0.02}, "DD-PBE0": {"Ga": -0.01, "Li": 0.0, "O": 1.02, "Si": -0.01}, "r²SCAN": {"Ga": -0.01, "Li": 0.0, "O": 1.03, "Si": -0.02}, "PBEsol": {"Ga": 0.0, "Li": 0.0, "O": 1.02, "Si": -0.02}}, "isotopes": {"⁶⁹Ga": {"I": "3/2", "γ/2π_MHz/T": 10.248, "Q_barn": 0.171, "natural_abundance_percent": 60.108, "tests_on_radicals": {"with s-like spin": {"all_electron_a_in_HSE06_MHz": 1783, "VASP's_error_percent": {"HSE06": -1, "r²SCAN": -3, "PBEsol": 0}}, "with pure p spin": {"all_electron_a_in_HSE06_MHz": -310, "VASP's_error_percent": {"HSE06": 22, "r²SCAN": 31, "PBEsol": 5}}, "VASP's_error_in_b_in_HSE06_percent": -2}}, "⁷Li": {"I": "3/2", "γ/2π_MHz/T": 16.548, "Q_barn": -0.04, "natural_abundance_percent": 92.41, "tests_on_radicals": {"with s-like spin": {"all_electron_a_in_HSE06_MHz": 385, "VASP's_error_percent": {"HSE06": -5, "r²SCAN": -7, "PBEsol": -4}}}}, "¹⁷O": {"I": "5/2", "γ/2π_MHz/T": -5.774, "Q_barn": -0.0256, "natural_abundance_percent": 0.038, "tests_on_radicals": {"with s-like spin": {"all_electron_a_in_HSE06_MHz": -275, "VASP's_error_percent": {"HSE06": 3, "r²SCAN": 15, "PBEsol": 6}}, "with pure p spin": {"all_electron_a_in_HSE06_MHz": -58.8, "VASP's_error_percent": {"HSE06": 5, "r²SCAN": 69, "PBEsol": 19}}, "VASP's_error_in_b_in_HSE06_percent": 2}}, "²⁹Si": {"I": "1/2", "γ/2π_MHz/T": -8.465, "natural_abundance_percent": 4.6832, "tests_on_radicals": {"with s-like spin": {"all_electron_a_in_HSE06_MHz": -416, "VASP's_error_percent": {"HSE06": 1, "r²SCAN": -5, "PBEsol": 2}}, "with pure p spin": {"all_electron_a_in_HSE06_MHz": -145, "VASP's_error_percent": {"HSE06": 3, "r²SCAN": -15, "PBEsol": 8}}, "VASP's_error_in_b_in_HSE06_percent": -1}}}, "about_the_shells": "No symmetry was imposed on the runs. The approximate point group has those of the crystal's operations that keep the nearby atoms within 0.07 Å (0.2 Å in a flexible network, if its bonds match), and the main spins and their couplings within 15%, in HSE06 or on a mesh if one was run. Spins and tensors are averaged over it, since the supercell and its k-point often have less symmetry than the defect. Where they split like nuclei by more than that, the group found is too low. A shell is the nuclei of one element that lie about as far from the defect's middle and whose principal values match within about 5% of the largest, by symmetry or by chance. Its values are their mean, and its place, neighbours and axis are those of one of them. Only the defect's own atoms, those with the most spin and the most strongly coupled are given, and none that lies nearly as close to the defect's image in the next cell. The values are for one frozen structure, whose spin can be gathered on fewer atoms than ESR finds. A real centre that hops or tunnels between like distortions shows their average, and one on another of the host's sites may differ.", "approximate_point_group": "C1", "shells": [{"nucleus": "⁶⁹Ga", "count": 1, "role": "the defect's own", "place_Å": "0.59 1.17 -0.05", "from_the_nearest_atom_with_the_most_spin_Å": 1.93, "neighbours": "4 O at 1.74 to 1.93 Å and 1 Li at 2.63 Å", "spin_on_each_atom": {"HSE06": -0.005, "DD-PBE0": -0.005, "r²SCAN": -0.007, "PBEsol": -0.004}, "spin_in_its_sphere_in_HSE06": {"s": -0.004, "p": -0.009, "d": 0.004}, "isotropic_a_MHz": {"HSE06": -60.3, "DD-PBE0": -58.8, "r²SCAN": -64.2, "PBEsol": -56.6}, "axial_b_MHz": {"HSE06": -1.25, "DD-PBE0": -1.36, "r²SCAN": -1.23, "PBEsol": -1.02}, "principal_values_in_HSE06_MHz": [-62.8, -60.2, -57.9], "quadrupole_coupling_eQVzz/h_MHz": {"HSE06": -44.4, "DD-PBE0": -46.6, "r²SCAN": -40.7, "PBEsol": -37.2}, "η_in_HSE06": 0.78}, {"nucleus": "⁷Li", "count": 1, "role": "the defect's own", "place_Å": "-0.59 -1.17 0.05", "from_the_nearest_atom_with_the_most_spin_Å": 3.97, "neighbours": "4 O at 1.93 to 2.00 Å, 1 Si at 2.59 Å and 1 Ga at 2.63 Å", "spin_on_each_atom": {"HSE06": 0.0, "DD-PBE0": 0.0, "r²SCAN": 0.0, "PBEsol": 0.0}, "isotropic_a_MHz": {"HSE06": -0.23, "DD-PBE0": -0.15, "PBEsol": -0.32}, "axial_b_MHz": {"HSE06": 0.4, "DD-PBE0": 0.43, "r²SCAN": 0.35, "PBEsol": 0.29}, "principal_values_in_HSE06_MHz": [-0.72, 0.58, -0.53], "axis_of_b_in_HSE06": "0.75 0.66 0.09", "quadrupole_coupling_eQVzz/h_MHz": {"HSE06": -0.1, "DD-PBE0": -0.1, "r²SCAN": -0.11, "PBEsol": -0.1}}, {"nucleus": "¹⁷O", "count": 1, "role": "the one with the most spin in HSE06", "place_Å": "2.32 1.44 0.75", "neighbours": "1 Si at 1.70 Å and 1 Ga at 1.93 Å", "spin_on_each_atom": {"HSE06": 0.836, "DD-PBE0": 0.916, "r²SCAN": 0.691, "PBEsol": 0.511}, "spin_in_its_sphere_in_HSE06": {"s": 0.012, "p": 0.666}, "isotropic_a_MHz": {"HSE06": -50.7, "DD-PBE0": -66.1, "r²SCAN": -83.5, "PBEsol": -18.8}, "core's_part_of_a_in_HSE06_MHz": 106, "axial_b_MHz": {"HSE06": -127, "DD-PBE0": -137, "r²SCAN": -106, "PBEsol": -75.7}, "principal_values_in_HSE06_MHz": [-304, 76.7, 75.2], "axis_of_b_in_HSE06": "-0.37 0.63 0.69", "quadrupole_coupling_eQVzz/h_MHz": {"HSE06": -13.3, "DD-PBE0": -14.8, "r²SCAN": -10.2, "PBEsol": -6.02}, "η_in_HSE06": 0.61}, {"nucleus": "¹⁷O", "count": 1, "place_Å": "3.25 1.80 3.07", "from_the_nearest_atom_with_the_most_spin_Å": 2.52, "neighbours": "2 Si at 1.59 to 1.64 Å", "spin_on_each_atom": {"HSE06": 0.073, "DD-PBE0": 0.043, "r²SCAN": 0.097, "PBEsol": 0.096}, "spin_in_its_sphere_in_HSE06": {"s": 0.002, "p": 0.067}, "isotropic_a_MHz": {"HSE06": -11.6, "DD-PBE0": -12.4, "r²SCAN": -15.1, "PBEsol": -6.05}, "core's_part_of_a_in_HSE06_MHz": 11.1, "axial_b_MHz": {"HSE06": -13.6, "DD-PBE0": -8.62, "r²SCAN": -17.3, "PBEsol": -16.0}, "principal_values_in_HSE06_MHz": [-38.9, 2.18, 1.89], "axis_of_b_in_HSE06": "0.59 -0.38 0.71", "quadrupole_coupling_eQVzz/h_MHz": {"HSE06": -4.81, "DD-PBE0": -5.2, "r²SCAN": -4.3, "PBEsol": -4.24}, "η_in_HSE06": 0.34}, {"nucleus": "²⁹Si", "count": 1, "place_Å": "3.25 0.67 1.94", "from_the_nearest_atom_with_the_most_spin_Å": 1.7, "neighbours": "4 O at 1.59 to 1.70 Å", "spin_on_each_atom": {"HSE06": -0.015, "DD-PBE0": -0.012, "r²SCAN": -0.016, "PBEsol": -0.01}, "spin_in_its_sphere_in_HSE06": {"s": -0.004, "p": -0.01, "d": -0.005}, "isotropic_a_MHz": {"HSE06": 30.8, "DD-PBE0": 31.1, "r²SCAN": 30.3, "PBEsol": 23.5}, "axial_b_MHz": {"HSE06": 0.68, "DD-PBE0": 0.69, "r²SCAN": 0.5, "PBEsol": 0.24}, "principal_values_in_HSE06_MHz": [32.1, 30.7, 29.5]}, {"nucleus": "¹⁷O", "count": 1, "place_Å": "4.60 0.40 1.15", "from_the_nearest_atom_with_the_most_spin_Å": 2.54, "neighbours": "2 Si at 1.59 to 1.64 Å", "spin_on_each_atom": {"HSE06": 0.059, "DD-PBE0": 0.037, "r²SCAN": 0.075, "PBEsol": 0.074}, "spin_in_its_sphere_in_HSE06": {"s": 0.001, "p": 0.054}, "isotropic_a_MHz": {"HSE06": -2.77, "DD-PBE0": -3.59, "r²SCAN": -6.71, "PBEsol": -1.28}, "core's_part_of_a_in_HSE06_MHz": 9.15, "axial_b_MHz": {"HSE06": -11.2, "DD-PBE0": -7.56, "r²SCAN": -13.6, "PBEsol": -12.4}, "principal_values_in_HSE06_MHz": [-25.1, 8.55, 8.29], "axis_of_b_in_HSE06": "0.78 -0.11 0.61", "quadrupole_coupling_eQVzz/h_MHz": {"HSE06": -5.06, "DD-PBE0": -5.35, "r²SCAN": -4.71, "PBEsol": -4.75}, "η_in_HSE06": 0.39}, {"nucleus": "¹⁷O", "count": 1, "place_Å": "0.68 -0.28 -1.12", "from_the_nearest_atom_with_the_most_spin_Å": 3.02, "neighbours": "1 Si at 1.61 Å, 1 Ga at 1.81 Å and 1 Li at 1.94 Å", "spin_on_each_atom": {"HSE06": 0.022, "DD-PBE0": 0.013, "r²SCAN": 0.04, "PBEsol": 0.045}, "spin_in_its_sphere_in_HSE06": {"p": 0.02}, "isotropic_a_MHz": {"HSE06": -1.04, "DD-PBE0": -1.78, "r²SCAN": -2.8, "PBEsol": -0.24}, "core's_part_of_a_in_HSE06_MHz": 3.35, "axial_b_MHz": {"HSE06": -4.25, "DD-PBE0": -2.71, "r²SCAN": -7.09, "PBEsol": -7.25}, "principal_values_in_HSE06_MHz": [-9.53, 3.23, 3.18], "axis_of_b_in_HSE06": "0.69 0.49 0.54", "quadrupole_coupling_eQVzz/h_MHz": {"HSE06": -5.15, "DD-PBE0": -5.21, "r²SCAN": -4.73, "PBEsol": -4.76}, "η_in_HSE06": 0.5}, {"nucleus": "²⁹Si", "count": 1, "place_Å": "4.16 3.00 3.68", "from_the_nearest_atom_with_the_most_spin_Å": 3.8, "neighbours": "4 O at 1.60 to 1.64 Å", "spin_on_each_atom": {"HSE06": 0.0, "DD-PBE0": 0.0, "r²SCAN": -0.002, "PBEsol": -0.001}, "spin_in_its_sphere_in_HSE06": {"p": -0.001, "d": 0.001}, "isotropic_a_MHz": {"HSE06": 3.79, "DD-PBE0": 1.88, "r²SCAN": 6.13, "PBEsol": 5.2}, "axial_b_MHz": {"HSE06": -0.43, "DD-PBE0": -0.37, "r²SCAN": -0.41, "PBEsol": -0.36}, "principal_values_in_HSE06_MHz": [4.27, 4.18, 2.92], "axis_of_b_in_HSE06": "0.49 0.67 0.56"}], "agreement_between_methods": {"about": "Each is against HSE06. The overlap is 1 − Σ|s − s′|/Σ(|s| + |s′|) over all atoms, and is 1 where their spins are the same. The counts and the mean are over the shells above that have a principal value of 5 MHz or more in HSE06, and the mean is of the changes' sizes, in the principal value whose axis lies nearest to that of HSE06's largest.", "DD-PBE0": {"overlap_of_the_atoms'_spins": 0.92, "shells_with_the_same_sign_of_a": "6 of 6", "same_strongest_shell": true, "mean_change_in_the_largest_principal_value_percent": 15}, "r²SCAN": {"overlap_of_the_atoms'_spins": 0.85, "shells_with_the_same_sign_of_a": "6 of 6", "same_strongest_shell": true, "mean_change_in_the_largest_principal_value_percent": 25}, "PBEsol": {"overlap_of_the_atoms'_spins": 0.68, "shells_with_the_same_sign_of_a": "6 of 6", "same_strongest_shell": true, "mean_change_in_the_largest_principal_value_percent": 23}}, "host_crystal": {"space_group": "P3_221", "primitive_cell_Å": ["4.9192 0.0000 0.0000", "-2.4596 4.2602 0.0000", "0.0000 0.0000 5.4160"], "supercell_matrix": [[-2, 1, 0], [-2, -3, 0], [2, 1, 2]], "nearest_image_Å": 13}, "run_times": ["a rough start in PBEsol or PBEsol+U, an HSE06 relaxation, and the couplings in HSE06 and then in the three other methods, in VASP (145 atoms): 3,607 s on 16 vCPUs (AMD EPYC)."]}